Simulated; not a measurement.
{"formula": "MgNi2Sn", "space_group": "P6_3/mmc", "property": "optical response and colour of a metal", "method": {"name": "r²SCAN", "program": "dft", "known_error": "In our tests on 21 metals, its reflectance near 633 nm missed the measured one by 4 percentage points in the median, but by 19 to 28 in copper, TiN and AuAl₂, and in an earlier test by 38 in VN."}, "notes": ["The spectrum is that of independent particles, without local fields or spin–orbit coupling. The free electrons' damping isn't calculated, but taken as 0.1 eV. The transitions between bands are smeared by 0.1 eV, and their lifetimes, which would smooth peaks and dips, are left out.", "A reflectance is a flat surface's at normal incidence, and the colour is that of its mirror reflection in daylight. They and ε are means over polarisations. The film is free-standing and has that mean ε, and the sunlight is AM1.5G. The sphere is far smaller than the wavelength, and a value for a range is a mean over photon energy. The dip is the lowest clear local minimum from 390 to 750 nm, and its place is only rough.", "The lowest plasmon is taken as the first energy at which ε₁ rises through zero with an ε₂ under 2, or under 5 if that zero is sharp. The strongest peak of energy loss can lie far higher. Over 8 eV ε₁ often grazes zero, so the plasmon can be many eV wide, and another zero could have counted. Its energy hasn't been tested against measurement."], "values": {"unscreened_plasma_energy_of_free_electrons_eV": 5.23, "least_unscreened_plasma_energy_over_polarisations_eV": 5.11, "polarisation_of_plasmon_and_onset": "none, as they are those of the mean ε", "lowest_plasmon_eV": 14.15, "interband_onset_eV": null, "reflectance_percent": {"450 nm": 41, "550 nm": 36, "633 nm": 35, "650 nm": 35}, "permittivity_at_633_nm": {"ε1": 2.7, "ε2": 8.7}, "dip_in_reflectance": {"wavelength_nm": 650, "reflectance_percent": 35}, "interband_ε2": {"0.5 eV": 31, "0.75 eV": 13, "1 eV": 14, "1.25 eV": 13, "1.5 eV": 11, "2 eV": 8.3, "3 eV": 15, "5 eV": 10}, "colour_CIELAB": {"L*": 67, "a*": 0, "b*": -6, "C*": 6}, "sunlight_absorbed_by_an_opaque_piece_percent": 48, "daylight_through_a_10_nm_film_percent": 43, "width_of_hyperbolic_range_eV": 0.0, "absorption_of_a_small_sphere_in_water_um2_per_um3": {"400 to 700 nm": 15, "700 to 1350 nm": 11}, "mean_interband_ε2_from_800_to_2500_nm": 14}, "structure": {"cell": {"a": 4.259, "c": 7.558}, "sites": [["Mg", "2a", 0, 0, 0], ["Ni", "4f", "1/3", "2/3", 0.5899], ["Sn", "2c", "1/3", "2/3", 0.25]], "relaxed_in": "r²SCAN", "starting_structure": "a calculated one from the Open Quantum Materials Database"}, "ground_state": {"method": "r²SCAN", "program": "dft", "energy_above_hull_meV_per_atom": 11, "magnetic_order": "none"}, "notes_on_the_results": {"notes": ["The free electrons' plasma energy is 5.23 eV (5.1 across c and 5.5 along c). The mean ε₁ first rises through zero at 1.75 eV, but with an ε₂ of 8.7 that is too damped to count as a plasmon. The lowest zero that is sharp, or has little loss, is the plasmon at 14.15 eV.", "Up to 8 eV, the mean ε₂ of the transitions between bands has local peaks of 15 at 3.0 eV and 12 at 4.5 eV. It is already over 1 at 0.3 eV, the lowest energy that is looked at, so no onset is given. A clear window, in which it stays under 1 just above the plasmon, is looked for only where the plasmon lies under 5 eV.", "At 633 nm, by axis, ε is 1.7 + 11i across c and 4.8 + 4.3i along c. Depending on the polarisation, it reflects 41% across c and 22% along c, a contrast of 19 points.", "Between 0.5 and 5 eV, a small sphere of it in water absorbs with its most prominent peak at 1.63 eV, where its cross-section for each volume is 19 μm² per μm³ and ε is −0.91 + 5.3i for the polarisation that absorbs most. By 5 eV that cross-section has risen further, to 44. The sphere's plasmon needs ε₁ near −3.5 and a small ε₂.", "From 4.56 eV to 5.33 eV, ε₁ is negative for one polarisation and positive for another, and that is the widest of several such stretches. But to count as hyperbolic it has to be larger in size than ε₂ in both, and no such range is 0.05 eV wide. Within that stretch it comes nearest at 4.96 eV, where ε is 2.1 + 9.3i across c and −3.3 + 12i along c."]}, "run_times": {"this_property": ["r²SCAN single point with independent-particle optics (8 atoms, 600 k-points, 119 bands, k·p interpolation between the k-points): 96 s on 4 vCPUs (AMD EPYC)."]}}